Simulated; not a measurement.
{"formula": "Ba4RhCu", "space_group": "P2/m", "property": "plasma frequency and Fermi velocity", "method": {"name": "r²SCAN+rVV10", "program": "The DFT code and BoltzTraP2 26.3.1", "known_error": "In our tests on 28 metals, its plasma frequencies missed the measured ones by 13% in the median and were mostly too high, most of all in the magnets Fe and FeSn, at 1.7 and 2.6 times the measured."}, "notes": ["BoltzTraP2 interpolated the bands from 308 irreducible k-points. The sums over the Fermi surface are at 300 K, without spin–orbit coupling. The plasma frequency is Drude's, unscreened. All electrons are taken to have one mean free path λ, which isn't calculated. Correlations that make electrons heavier are left out.", "These are the figures of the magnetic order that is given, and can change much with that order."], "structure": {"cell": {"a": 7.668, "b": 4.542, "c": 7.918, "beta": 109.79}, "sites": [["Ba", "2m", 0.2323, 0, 0.7625], ["Ba", "2n", 0.2329, 0.5, 0.2305], ["Rh", "1a", 0, 0, 0], ["Cu", "1f", 0, 0.5, 0.5]], "relaxed_in": "r²SCAN+rVV10", "starting_structure": "a calculated one from the Alexandria database"}, "values": {"plasma_frequency_eV": 1.98, "rms_fermi_velocity_1e5_m_per_s": 3.46, "resistivity_times_mean_free_path_1e-16_ohm_m2": 46.2, "lowest_plasma_frequency_eV": 1.71, "highest_plasma_frequency_eV": 2.12, "resistivity_times_mean_free_path_along_best_axis_1e-16_ohm_m2": 40.5, "resistivity_times_mean_free_path_along_worst_axis_1e-16_ohm_m2": 58.9}, "ground_state": {"method": "r²SCAN+rVV10", "program": "dft", "energy_above_hull_meV_per_atom": null, "magnetic_order": "antiferromagnetic"}, "notes_on_the_results": {"notes": ["The plasma frequency is 2.12 eV normal to the ab plane, 2.08 along b and 1.71 along a, with a root mean square of 1.98. On their own k-mesh, these sums have 0.54 states per eV and atom at the Fermi level.", "The resistivity times λ is 40.5 × 10⁻¹⁶ Ω m² at 5° from the normal to the ab plane, 42.9 along b and 58.9 at 5° from a, with a harmonic mean of 46.2.", "The remaining notes are on the crystal's structure and ground state.", "The spin density's absolute value adds up to 0.61 μB per formula unit, and the moments within atomic spheres, without their signs, to 0.07. Before it's relaxed, this state lies 2.6 meV per atom below the one without spin, and 2.5 on a finer k-mesh. Another pattern of the spins is too close in energy to rank, so the pattern is in doubt, and with it the bands near the Fermi level. DFT often gives a metal weak moments that the real one lacks, so this one's may not be real.", "The lowest ferrimagnetic state lies 1.1 meV per atom above this one, with the full k-points and before either is relaxed.", "The energy above the hull has no value, since the competing phases weren't searched for spins that no one atom holds, which could lower them too. The crystal's state without spin lies at least 73 meV per atom above the hull, by our list of measured and predicted phases in the same method, and perhaps much more."]}, "run_times": {"this_property": ["r²SCAN+rVV10 single point with band energies (12 atoms, 192 k-points, bands at 45 k-points, spin-polarised): 7.6 min on 4 vCPUs (Intel Xeon).", "r²SCAN+rVV10 single point with band energies, 4 runs (12 atoms, 192 k-points, spin-polarised): from 2.5 min to 5.5 min (both of those: bands at 320 k-points) on 16 vCPUs (Intel Xeon), summing to 15 min.", "BoltzTraP2, band interpolation and Boltzmann transport, 3 runs (12 atoms): from 3 s (14 bands, 45 irreducible k-points) to 6 s (16 bands, 308 irreducible k-points) on 4 vCPUs (AMD EPYC), summing to 14 s.", "Together these used 4.4 vCPU-hours."]}}